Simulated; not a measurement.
{"formula": "Co4Ni8Rh", "space_group": "C2/m", "property": "magnetocrystalline anisotropy and orbital moments", "method": {"name": "r²SCAN with spin–orbit coupling, in the projected form, by second variation, summed by tetrahedra, without the spins' canting", "program": "dft", "known_error": "On 20 ferromagnetic metals in our tests, given their measured structures and orders, it had the measured easy direction for 16 and the anisotropy constant within a factor of two for 10, but another order can reverse its sign. r²SCAN has no unique form for spins that can tilt. On 60 random magnets with small cells, in the DFT code but with smearing, older PAW data and coarser k-meshes, the spin–orbit part in its multicollinear form, which we trust less, differed from the projected form's by a median of 21%, and had the other sign for 6."}, "notes": ["The anisotropy field is 2K/M, the magnetic hardness is √(K/μ₀M²), and the bound on the energy product is for a coercivity as large as that field.", "The anisotropy is for 0 K, and includes the dipolar energy. We haven't tested the orbital moments against measurements.", "An element's sites are numbered as they come in the structure.", "The remaining notes are on the crystal's structure and ground state.", "r²SCAN puts the magnetic metals Cr, Fe and Co too low in energy beside many of their compounds, so one that has been made can seem unstable, most of all where that element is among its competing phases.", "r²SCAN can give a metal moments that are too large, or that the real one lacks, and can choose the wrong order."], "caution": "The crystal's structure or ground state is in some doubt; see the notes after the results.", "structure": {"cell": {"a": 7.916, "b": 3.471, "c": 10.355, "beta": 94.21}, "sites": [["Co", "4i", 0.1565, 0, 0.5368], ["Co", "4i", 0.3845, 0, 0.8399], ["Ni", "4i", 0.0806, 0, 0.7649], ["Ni", "4i", 0.2294, 0, 0.3115], ["Ni", "4i", 0.3047, 0, 0.0817], ["Ni", "4i", 0.4624, 0, 0.6139], ["Rh", "2a", 0, 0, 0]], "relaxed_in": "r²SCAN", "starting_structure": "a calculated one from the Alexandria database"}, "values": {"anisotropy_constant_MJ_per_m3": 0.31, "anisotropy_energy_meV_per_magnetic_atom": 0.023, "easy_axis": "[−0.83 0 1]", "hard_axis": "b", "direction_is_clear_of_the_k_point_error": true, "anisotropy_field_T": 0.66, "magnetic_hardness_parameter": 0.53, "bound_on_the_energy_product_kJ_per_m3": 278, "spin_magnetisation_T": 1.18, "orbital_moments_μB": {"spins along [−0.83 0 1]": {"Co1": 0.083, "Co2": 0.087, "Ni1": 0.054, "Ni2": 0.048, "Ni3": 0.051, "Ni4": 0.049, "Rh": 0.064}, "spins along [1 0 0.52]": {"Co1": 0.081, "Co2": 0.082, "Ni1": 0.05, "Ni2": 0.053, "Ni3": 0.051, "Ni4": 0.047, "Rh": 0.065}}}, "ground_state": {"method": "r²SCAN", "program": "dft", "energy_above_hull_meV_per_atom": 24, "magnetic_order": "ferromagnetic"}, "notes_on_the_results": {"notes": ["Spin–orbit coupling is added to the collinear state by second variation. In r²SCAN the spin moments within atomic spheres are Co1 2.02, Co2 2.04, Ni1 0.83, Ni2 0.80, Ni3 0.85, Ni4 0.78, Rh 0.88 μB. The magnetic atoms are taken to be those of Co1, Co2, Ni1, Ni2, Ni3 and Ni4.", "The easiest direction is [−0.83 0 1]. Spins along [1 0 0.52] cost 0.0230 meV per magnetic atom more, and along b, the hardest, 0.0653. The barrier between the first two is K = 0.312 MJ/m³, to within about 0.034 from the k-points and how they are summed.", "In meV per magnetic atom, the energy along [1 0 0.52] less that along [−0.83 0 1] is made of +0.0209 from spin–orbit coupling in second variation with smearing, +0.0026 from removing the smearing and −0.0004 from the dipolar fields between the atoms (without a sample's shape). Half the change in each element's spin–orbit energy is Co +0.0482, Ni −0.0132, Rh −0.0143. That splits what two elements cause together equally between them, and would add up to the first part if second order were exact.", "Orbital moments are means over a site's atoms, projected on orthogonalised (Löwdin) atomic orbitals, in second variation, and positive where parallel to the atom's spin.", "The dipolar part is summed over the spin density of the run without spin–orbit coupling. It leaves out each atom's field on itself, taking an atom to be all the points that lie nearest to it.", "In its projected form, r²SCAN sees the spin density only along the direction that is being tested, so a tilt of the spins away from that direction has no exchange field. Symmetry lets the spins cant when they lie along some of these directions. The projected form leaves out the energy of that canting, which can exceed the whole anisotropy, and reverse its sign.", "The finest k-mesh has 2,304 points. The directions' energies are summed on it by tetrahedra, which have no smearing but converge more slowly with the k-mesh. The density, the spin and orbital moments and the elements' shares have a Gaussian smearing of 0.1 eV. The PAW data and the cutoff, of 561 eV, are the defaults of the DFT code.", "The remaining notes are on the crystal's structure and ground state.", "The ground state leaves out spin–orbit coupling, which is strong on Rh, and can change or remove the moments, and with them the order and any gap."]}, "run_times": {"this_property": ["r²SCAN single point (13 atoms, 288 k-points, spin-polarised): 48 s on 8 vCPUs (Intel Xeon).", "NumPy and SciPy, dipolar sum over the spin density: 5 s on 8 vCPUs (Intel Xeon).", "r²SCAN single point with force-theorem magnetic anisotropy, continued from the converged state (13 atoms, 288 k-points, 2,304-point k-mesh for the non-self-consistent bands, spin-polarised): 8.1 min on 8 vCPUs (Intel Xeon).", "Together these used 72 vCPU-minutes."]}}